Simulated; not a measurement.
{"formula": "La2TeO5", "space_group": "P2_1/c", "property": "relaxed structure and formation energy", "method": {"name": "r²SCAN", "program": "dft", "known_error": "On oxides and halides in our tests, it missed measured formation enthalpies by 0.07 eV per atom and volumes by 1% on average. Its competing phases and elements may have used any of our builds. Put on one zero, their energies agreed within 0.13 meV per atom in nine of ten, but about one magnetic run in fifty ended in another state."}, "notes": ["A learned potential took the relaxation's first steps, and DFT finished it. No distortion of lower symmetry was looked for, except any that an order of spins or orbitals brings, so the crystal may be unstable against one.", "The values with spin–orbit coupling rest on a further run, with no atom moved. All the others leave it out.", "The hull is built from a list of measured and predicted phases of these elements, in the same method. Most of those were relaxed by a learned potential and then loosely by DFT, which in a few left the potential's cell as it was.", "A label such as La1 counts that element's sites, in the structure's order.", "The formation energy is relative to double hcp La, trigonal Te and O₂ molecules.", "Our list of phases has no other structure of this formula, so none was compared.", "The gap in r²SCAN is typically 20 to 30% too narrow, by our tests."], "structure": {"cell": {"a": 10.164, "b": 7.423, "c": 6.91, "beta": 100.26}, "sites": [["La", "4e", 0.0341, 0.1219, 0.2485], ["La", "4e", 0.3708, 0.13, 0.0776], ["Te", "4e", 0.2847, 0.6014, 0.0945], ["O", "4e", 0.0852, 0.6493, 0.9361], ["O", "4e", 0.1318, 0.1074, 0.9546], ["O", "4e", 0.2859, 0.0758, 0.3874], ["O", "4e", 0.3864, 0.7249, 0.4927], ["O", "4e", 0.4225, 0.0644, 0.7485]], "relaxed_in": "r²SCAN", "before_relaxation": {"source": "a calculated one from the Alexandria database", "space_group": "P2_1/c", "cell": {"a": 10.283, "b": 7.444, "c": 6.943, "beta": 100.65}, "sites": [["La", "4e", 0.0352, 0.1223, 0.2479], ["La", "4e", 0.3677, 0.1297, 0.0714], ["Te", "4e", 0.2866, 0.6033, 0.0906], ["O", "4e", 0.0832, 0.6483, 0.9389], ["O", "4e", 0.1308, 0.1068, 0.9521], ["O", "4e", 0.285, 0.0764, 0.3804], ["O", "4e", 0.3853, 0.7205, 0.482], ["O", "4e", 0.4209, 0.0704, 0.7462]]}}, "values": {"formation_energy_eV_per_atom": -2.745, "energy_above_hull_meV_per_atom": 92, "cohesive_energy_eV_per_atom": 5.79, "band_gap_eV": 3.14, "gap_is_direct": false, "least_direct_gap_eV": 3.21, "density_g_per_cm3": 6.29, "volume_Å3_per_atom": 16.03, "magnetic_order": "none", "formation_energy_with_spin_orbit_eV_per_atom": -2.738, "band_gap_with_spin_orbit_eV": 3.12, "least_direct_gap_with_spin_orbit_eV": 3.19, "dimensions_of_bonding": 3, "is_polar": false, "nearest_neighbours_Å": {"Te–O": 1.87, "La–O": 2.33}, "neighbours": {"La1": "7 O at 2.33 to 2.68 Å", "La2": "8 O at 2.43 to 2.71 Å", "Te": "4 O at 1.87 to 2.16 Å", "O1, O3 and O5": "1 Te at 1.95 to 2.16 Å and 3 La at 2.33 to 2.68 Å", "O2": "4 La at 2.42 to 2.62 Å", "O4": "1 Te at 1.87 Å and 2 La at 2.69 and 2.71 Å"}, "shortest_distances_of_other_pairs_Å": {"La–La": 3.57}, "lowest_mixture_of_other_formulas": [{"formula": "La2TeO6", "space_group": "P2_12_12_1", "share_of_atoms": 0.562, "formation_energy_eV_per_atom": -2.741, "structure_is_from": "the Materials Project"}, {"formula": "La6TeO12", "space_group": "R-3", "share_of_atoms": 0.396, "formation_energy_eV_per_atom": -3.271, "structure_is_by_analogy": true}, {"formula": "Te", "share_of_atoms": 0.042}], "energy_above_that_mixture_meV_per_atom": 92}, "notes_on_the_results": {"notes": ["Through its 7 O, La1 shares edges with 8 La and 1 Te, and corners with 1 La and 2 Te. Through its 8 O, La2 shares a face with 1 La, edges with 4 La and 1 Te, and corners with 3 La and 5 Te. Through its 4 O, Te shares edges with 2 La, and corners with 7 La.", "No moments survive from a start with parallel spins.", "The band gap is indirect, from a point near k = (0.08, 0, 0.33) to Γ. The least direct gap lies at the zone-boundary point k = (0.5, 0, 0). Here k is in the reciprocal axes of the conventional cell."]}, "run_times": {"relaxation_and_ground_state": ["The learned potential PET-MAD, first guess at the structure, which DFT may not use (32 atoms): 17 s on 4 vCPUs (AMD EPYC).", "r²SCAN single point, 2 runs (32 atoms): 13 s (24 k-points, spin-polarised) and 22 s (90 k-points) on 16 vCPUs (AMD EPYC).", "r²SCAN single point (32 atoms, 12 k-points): 18 s on 4 vCPUs (AMD EPYC).", "r²SCAN relaxation (32 atoms, 24 k-points, 8 steps): 19 s on 16 vCPUs (AMD EPYC).", "r²SCAN single point with band energies, 2 runs (32 atoms, 24 k-points): 14 s (bands at 20 k-points) and 31 s (bands at 70 k-points) on 16 vCPUs (AMD EPYC).", "r²SCAN+SOC single point with band energies (32 atoms, 12 k-points, bands at 13 k-points): 34 s on 16 vCPUs (AMD EPYC).", "Together these used 38 vCPU-minutes."]}}